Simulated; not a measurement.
{"formula": "SrMg2Sb2", "space_group": "P-3m1", "property": "surface energy and band edges", "of": {"face": "(1 0 -1 2)", "termination": "Sb, with Mg at 0.29 Å beneath it as cut"}, "method": {"name": "r²SCAN+rVV10 on a slab, with HSE06 for the band edges that are marked so", "program": "dft", "known_error": "In our tests on ten faces, ionisation energies were on average 0.4 eV off in HSE06 and 0.8 in r²SCAN, and up to 1.1 and 1.7 too low (MgO), and seven faces' affinities 0.3 and 0.4 eV off on average, and up to 0.9 and 1.2; the surface energy is untested."}, "notes": ["The cut breaks 7.5 Mg–Sb (2.86 to 2.90 Å) and 3.8 Sr–Sb (3.38 Å) bonds per nm², besides 7.5 Sr–Mg (3.98 Å) and 3.8 Mg–Mg (3.37 Å) contacts, for the two new faces together.", "The slab is bare and stoichiometric. A learned potential (PET-OMat) chose its cut and starting positions, from which r²SCAN+rVV10 relaxed it, with its middle held. A reconstruction may have been missed.", "The remaining notes are on the crystal's structure and ground state.", "The gap in r²SCAN+rVV10 is typically 20 to 30% too narrow, by our tests.", "With spin–orbit coupling a gap in r²SCAN+rVV10 is usually too narrow, so it needn't be nearer the real one than the gap without."], "values": {"surface_energy_J_per_m2": 0.73, "ionisation_energy_eV": 4.55, "electron_affinity_eV": 3.24, "ionisation_energy_hse06_eV": 4.63, "electron_affinity_hse06_eV": 3.13, "gap_at_face_eV": 1.31, "tensile_surface_stress_averaged_over_directions_N_per_m": 0.0, "outer_atoms_move_out_from_slab_middle_A": {"Sb": 0.02}}, "structure": {"cell": {"a": 4.708, "c": 7.821}, "sites": [["Sr", "1a", 0, 0, 0], ["Mg", "2d", "1/3", "2/3", 0.3723], ["Sb", "2d", "1/3", "2/3", 0.7429]], "relaxed_in": "r²SCAN+rVV10", "starting_structure": "a measured one from the Crystallography Open Database", "slab": {"atoms": 40, "thickness_A": 22.6, "surface_cell": {"a": 4.71, "b": 11.3, "gamma": 90.0}}}, "ground_state": {"method": "r²SCAN+rVV10", "program": "dft", "energy_above_hull_meV_per_atom": 0, "magnetic_order": "none"}, "notes_on_the_results": {"notes": ["The values leave out spin–orbit coupling, which takes the crystal's gap from 1.31 to 1.10 eV, and can move both band edges.", "Another cut of this face gives 0.74 J/m²."]}, "run_times": {"this_property": ["The learned potential PET-OMat, first guess at the structure, which DFT may not use (5 atoms): 8 s on 4 vCPUs (AMD EPYC).", "The learned potential PET-OMat, screening and relaxations of candidate slabs, 3 runs (at most 128 atoms): from 17 s (1 face) to 2.6 min (12 faces) on 16 vCPUs, summing to 3.4 min.", "r²SCAN+rVV10 relaxation in a fixed cell, 7 runs (cell with vacuum): from 7 s (15 atoms, 16 k-points, 2 steps) to 85 s (80 atoms, 4 k-points, 4 steps) on 16 vCPUs (AMD EPYC), summing to 4.2 min.", "r²SCAN+rVV10 relaxation in a fixed cell (10 atoms, 16 k-points, cell with vacuum, 4 steps): 7 s on 4 vCPUs (AMD EPYC).", "r²SCAN+rVV10 single point, 8 runs (cell with vacuum): from 13 s (20 atoms, 15 k-points) to 69 s (80 atoms, 6 k-points) on 16 vCPUs (AMD EPYC), summing to 3.9 min.", "r²SCAN+rVV10 single point, 8 runs: from 4 s (5 atoms, 100 k-points) to 10 s (20 atoms, 9 k-points, cell with vacuum) on 4 vCPUs (AMD EPYC), summing to 49 s.", "r²SCAN+rVV10 single point with band energies, 4 runs (cell with vacuum): from 9 s (15 atoms, 25 k-points, bands at 12 k-points) to 2.4 min (80 atoms, 6 k-points, bands at 12 k-points) on 16 vCPUs (AMD EPYC), summing to 4.0 min.", "r²SCAN+rVV10 single point with band energies, 2 runs (5 atoms, bands at 1 k-point): 3 s (75 k-points) and 4 s (144 k-points) on 4 vCPUs (AMD EPYC).", "HSE06 single point with band energies (5 atoms, 144 k-points, bands at 1 k-point): 10 s on 16 vCPUs (AMD EPYC).", "HSE06 single point, 3 runs (cell with vacuum): from 27 s (10 atoms, 9 k-points) to 18 min (30 atoms, 6 k-points) on 16 vCPUs (AMD EPYC), summing to 23 min.", "HSE06 single point, unfinished (60 atoms, 4 k-points, cell with vacuum): 5.0 h on 32 vCPUs (AMD EPYC).", "Together these used 171 vCPU-hours.", "These runs were for 4 cuts of its faces together."]}}